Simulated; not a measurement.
{"formula": "Hf3Zr3TaN8", "space_group": "R-3m", "property": "plasma frequency and Fermi velocity", "method": {"name": "r²SCAN", "program": "The DFT code and BoltzTraP2 26.3.1", "known_error": "In our tests on 28 metals, its plasma frequencies missed the measured ones by 13% in the median and were mostly too high, most of all in the magnets Fe and FeSn, at 1.7 and 2.6 times the measured."}, "notes": ["BoltzTraP2 interpolated the bands from 2255 irreducible k-points. The sums over the Fermi surface are at 300 K, without spin–orbit coupling. The plasma frequency is Drude's, unscreened. All electrons are taken to have one mean free path λ, which isn't calculated. Correlations that make electrons heavier are left out."], "structure": {"cell": {"a": 6.373, "c": 15.687}, "sites": [["Hf", "9d", 0.5, 0, 0.5], ["Zr", "9e", 0.5, 0, 0], ["Ta", "3b", 0, 0, 0.5], ["N", "6c", 0, 0, 0.2465], ["N", "18h", 0.1596, 0.8404, 0.5771]], "relaxed_in": "r²SCAN", "starting_structure": "a calculated one from the Alexandria database"}, "values": {"plasma_frequency_eV": 4.84, "rms_fermi_velocity_1e5_m_per_s": 6.49, "resistivity_times_mean_free_path_1e-16_ohm_m2": 14.8}, "ground_state": {"method": "r²SCAN", "program": "dft", "energy_above_hull_meV_per_atom": 35, "magnetic_order": "none"}, "notes_on_the_results": {"notes": ["On their own k-mesh, these sums have 0.26 states per eV and atom at the Fermi level.", "The resistivity times λ is 14.7 × 10⁻¹⁶ Ω m² in the ab plane and 14.9 along c, with a harmonic mean of 14.8."]}, "run_times": {"this_property": ["r²SCAN single point with band energies (15 atoms, 6×6×6 k-mesh, bands at 49 k-points): 22 s on 4 vCPUs (AMD EPYC).", "r²SCAN single point with band energies, 9 runs (15 atoms, 6×6×6 k-mesh): from 14 s (bands at 344 k-points) to 40 s (bands at 1,127 k-points) on 16 vCPUs (AMD EPYC), summing to 4.0 min.", "BoltzTraP2, band interpolation and Boltzmann transport, 5 runs (15 atoms): from 7 s (6 bands, 146 irreducible k-points) to 49 s (6 bands, 2,255 irreducible k-points) on 4 vCPUs (AMD EPYC), summing to 85 s.", "Together these used 72 vCPU-minutes."]}}